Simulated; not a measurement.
{"formula": "Pt3Ag4", "space_group": "C2/m", "property": "orbital make-up of the electronic states", "method": {"name": "r²SCAN, with Löwdin's projections of the states", "program": "our DFT code", "known_error": "In our tests on 61 crystals, our DFT code and VASP agreed within 0.05 eV on a centre and 1 point on a share nine times in ten, but another choice of orbitals often changes a share by 10 to 60% of itself, and typically moves a centre by 0.1 eV, or by 0.3 for an early metal's d and 0.7 for a metal's p."}, "notes": ["Our DFT code projects the states on free atoms' orbitals, made orthogonal by Löwdin's method, and our own script averages over energy, so counts and shares are approximate.", "A shell's centre is the mean energy of the middle 80% of its filled states, over all its element's atoms, and its marks are the means around their 10% and 90% points. Its count includes its share of the bonds, so a formally empty shell has one too.", "Energies are from the Fermi level, and states are counted down to −12 eV. A shell may have gaps between its marks, so its centre is a mean and needn't be a level. Weight in a distant band can pull a mark far out, and the centre too.", "Densities of states are of both spins, and are converged to about 5%, except beside narrow peaks and in dips. Those at the Fermi level are averaged over about 0.1 eV, so beside a steep edge they take in its tail.", "The rest of the states lies in shells that aren't named, such as most elements' outer s, or in no orbital, as between the atoms. Most metals' empty p shells aren't projected on, so their neighbours' counts and shares take in part of that weight.", "These states are calculated without spin–orbit coupling, which would split Pt 5d."], "values": {"filled_shells": {"Pt 5d": {"electrons_per_atom": 9.1, "centre_eV": -2.75, "lower_mark_eV": -5.5, "upper_mark_eV": -0.8}, "Ag 4d": {"electrons_per_atom": 9.8, "centre_eV": -4.52, "lower_mark_eV": -6.0, "upper_mark_eV": -2.6}}, "states_at_the_fermi_level_per_eV_per_atom": 0.41, "mean_states_per_eV_per_atom_in_ranges_from_the_fermi_level": {"−1.5 to 0 eV": 0.91, "−0.3 to 0 eV": 0.5, "0 to 0.3 eV": 0.39, "0 to 1.5 eV": 0.31}, "shares_at_the_fermi_level_percent": {"Pt 5d": 67, "Ag 4d": 7, "the rest": 26}, "states_at_the_fermi_level_per_eV_per_atom_of_its_element": {"Pt 5d": 0.64, "Ag 4d": 0.052}}, "structure": {"cell": {"a": 12.488, "b": 2.805, "c": 6.96, "beta": 110.84}, "sites": [["Pt", "2a", 0, 0, 0], ["Pt", "4i", 0.4306, 0, 0.2715], ["Ag", "4i", 0.1403, 0, 0.4386], ["Ag", "4i", 0.2845, 0, 0.8519]], "relaxed_in": "r²SCAN", "starting_structure": "a calculated one from the Alexandria database"}, "ground_state": {"method": "r²SCAN", "program": "our DFT code", "energy_above_hull_meV_per_atom": 30, "magnetic_order": "none"}, "notes_on_the_results": {"notes": ["Within 1.5 eV of the Fermi level the density of states, per eV and atom and averaged over about 0.1 eV, is highest (1.49) at −0.95 eV. Within 1.5 eV of the Fermi level it is lowest (0.26) at +1.45 eV."]}, "run_times": {"this_property": ["Our DFT code, r²SCAN single point with density of states (7 atoms, 1,014 k-points, 5,760-point k-mesh for the density of states): 43 s on 16 vCPUs (AMD EPYC)."]}}